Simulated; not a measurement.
{"formula": "ScInO3", "space_group": "Pnma", "property": "dielectric response", "method": {"name": "r²SCAN perturbation theory, at 0 K", "program": "dft"}, "notes": ["The indices and the reflectance, at normal incidence, hold well below the gap and above the vibrations, and the polarisability is by Clausius and Mossotti's relation. A single permittivity is a mean over directions, and the single index and the reflectance follow from the mean electronic permittivity. The principal indices are listed lowest first, and the birefringence is their spread.", "Tensors have x along a and y in the plane of a and b, and a Born tensor is that of the atom at its site's listed position, with a row for each direction of the field. An element's sites are numbered in the structure's order.", "The listed frequencies are harmonic, at Γ and transverse, with each degenerate set given once, and a negative one is imaginary. Stability away from Γ wasn't calculated.", "The remaining notes are on the crystal's structure and ground state.", "The gap in r²SCAN is typically 20 to 30% too narrow, by our tests."], "caution": "The crystal's structure or ground state is in some doubt; see the notes after the results.", "structure": {"cell": {"a": 5.539, "b": 8.197, "c": 5.263}, "sites": [["Sc", "4c", 0.0527, 0.25, 0.4791], ["In", "4a", 0, 0, 0], ["O", "4c", 0.4036, 0.25, 0.6642], ["O", "8d", 0.1839, 0.5872, 0.6797]], "relaxed_in": "r²SCAN", "starting_structure": "a guess, made by putting other elements into a known structure and scaling its cell"}, "values": {"static_permittivity": null, "electronic_permittivity": 4.48, "ionic_permittivity": null, "refractive_index": 2.12, "principal_refractive_indices": [2.082, 2.129, 2.136], "birefringence": 0.054, "reflectance_below_the_gap": 0.128, "electronic_polarisability_Å3_per_formula_unit": 7.66, "static_permittivity_tensor": null, "electronic_permittivity_tensor": [[4.53, 0, 0], [0, 4.33, 0], [0, 0, 4.56]], "born_charges_e": [{"site": "Sc", "mean": 3.81, "tensor": [[4.09, 0, 0.15], [0, 3.27, 0], [0.33, 0, 4.06]]}, {"site": "In", "mean": 3.37, "tensor": [[3.35, -0.09, 0.16], [-0.05, 3.41, 0.1], [0.1, 0.09, 3.34]]}, {"site": "O1", "mean": -2.48, "tensor": [[-2.33, 0, -0.68], [0, -2.27, 0], [-0.66, 0, -2.83]]}, {"site": "O2", "mean": -2.35, "tensor": [[-2.56, 0.31, -0.04], [0.4, -2.21, 0.16], [-0.1, 0.18, -2.28]]}], "infrared_active_frequencies_cm-1": [-139, 60, 112, 129, 153, 164, 184, 186, 199, 222, 240, 285, 297, 370, 377, 385, 386, 438, 470, 472, 564, 579, 590, 599, 650], "permittivity_that_each_adds": null, "other_optical_frequencies_cm-1": [-61, 61, 97, 111, 135, 147, 182, 185, 217, 225, 226, 271, 300, 326, 337, 339, 347, 348, 363, 372, 434, 456, 461, 469, 490, 494, 548, 592, 600, 619, 642, 663], "highest_polar_longitudinal_frequency_cm-1": 728}, "ground_state": {"method": "r²SCAN", "program": "dft", "energy_above_hull_meV_per_atom": 141, "magnetic_order": "none"}, "notes_on_the_results": {"notes": ["The static permittivity is too unsure to count as a result. A vibration at Γ is imaginary, at 139i cm⁻¹, so in r²SCAN the crystal would distort, unless zero-point motion or heat holds it. The ions' response holds only at a minimum. Moving the atoms along the vibration at 139i cm⁻¹ would lower the space group to Pna2_1. From the electrons and the real vibrations alone, the static permittivity would be 44.4 along a, 12.5 along b and 33.2 along c, with a mean of 30.0. That leaves out a polar vibration that came out imaginary or at zero, so a real crystal's value may be far higher for a field along that vibration's dipole.", "The lowest optical vibration's kinetic energy is 85% O, and the highest one's 100% O.", "By site, the lowest vibration's kinetic energy is 84% O2.", "The structure's symmetry forbids piezoelectricity.", "The remaining notes are on the crystal's structure and ground state.", "Another structure of this formula, one from OQMD in space group R-3, lies 103 meV per atom below the crystal."], "on_the_method": {"known_error": "In our tests against measurements, in r²SCAN, electronic permittivities under 5, in transition metals' compounds, were typically 10% off (4 crystals)."}}, "run_times": {"this_property": ["r²SCAN DFPT Γ-point phonons, permittivity and Born charges with their ground state (20 atoms, 36 k-points, further k-points of its own for the field's response): 49 s on 16 vCPUs (AMD EPYC)."]}}